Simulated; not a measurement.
{"formula": "Ca2Al2O5", "space_group": "Fmmm", "property": "point defect", "of": {"defect": "N on O's site", "site": ["O", "16n", 0.2185, 0, 0.1082]}, "method": {"name": "HSE06 supercell at one k-point, with the atoms held where r²SCAN left them after a search in PBEsol, and corrected for its size", "program": "VASP 6.6.1, with our DFT code for the band gap and the permittivities, and pydefect 0.10.1 for the correction"}, "notes": ["Each charge's spin was chosen at a k-point that splits degenerate levels, and in PBEsol unless another came close there, so a higher one may be the true one. Only the nearest neighbours are listed, so longer bonds may be left out.", "The remaining notes are on the crystal's structure and ground state.", "The crystal lies 28 meV per atom above another structure of this formula, a measured one (COD 9002389) in space group Ima2.", "The gap in r²SCAN is typically 20 to 30% too narrow, by our tests."], "caution": "Some of these results are doubtful; see the notes after them.", "structure": {"cell": {"a": 7.439, "b": 7.616, "c": 14.447}, "sites": [["Ca", "16m", 0, 0.227, 0.1437], ["Al", "8d", 0.25, 0, 0.25], ["Al", "8g", 0.3232, 0, 0], ["O", "8f", 0.25, 0.25, 0.25], ["O", "8h", 0, 0.3356, 0], ["O", "8i", 0, 0, 0.2619], ["O", "16n", 0.2185, 0, 0.1082]], "relaxed_in": "r²SCAN", "starting_structure": "a calculated one from the Alexandria database"}, "values": {"host_band_gap_eV": 5.16, "stable_charges": [1, 0, -1], "transition_levels": [{"charges": "+1/0", "above_valence_band_eV": 0.64, "below_conduction_band_eV": 4.51}, {"charges": "0/-1", "above_valence_band_eV": 2.02, "below_conduction_band_eV": 3.13}]}, "ground_state": {"method": "r²SCAN", "program": "our DFT code", "energy_above_hull_meV_per_atom": 28, "magnetic_order": "none"}, "notes_on_the_results": {"notes": ["Charges from +1 to −1 were calculated, in a supercell of 90 atoms whose images lie 11.0 Å apart. There, at one mean-value k-point, away from Γ, VASP relaxed eleven defect structures with PBEsol, and then, with r²SCAN, the best at each charge that the defect held. A relaxation stops, often at its first step in the second functional, once it is predicted to gain under 4 meV more in the first or 8 meV in the second, and that gain is counted. One that runs out of steps may have up to 50 meV left. The size correction (after Kumagai and Oba) uses a static permittivity of 9.8 to 11.7 by axis. Of three sites it is on the one that is lowest at a charge of −1, by 0.50 and 0.59 eV in PBEsol. Its other charges were started only there, and on another site its levels may differ. Of the four sites that O has, only three were calculated.", "VASP then ran HSE06 on three of the defect's structures and on the perfect cell, with the atoms held. Those are the states that were stable in r²SCAN or might become so, and the hybrid hasn't tested any other charge. The valence-band top is the perfect cell's highest level, moved by r²SCAN's step from its k-point to the true top, and the gap of 5.2 eV is HSE06's by our DFT code.", "As the Fermi level rises through the gap, the defect's charge goes from +1 to 0, then −1. (+1/0) lies 0.64 eV above the valence-band top and 4.51 eV below the conduction-band bottom. (0/−1) lies 2.02 eV above the valence-band top and 3.13 eV below the conduction-band bottom.", "Counting from the valence-band top, the study from r²SCAN's energies, in the same gap, has (+1/0) at 0.74 eV; (0/−1) at 2.07 eV.", "At a charge of −1, it has 2 Al at 1.77 to 1.95 Å and 2 Ca at 2.39 Å, where O had 2 Al at 1.75 to 2.06 Å and 2 Ca at 2.43 Å. At a charge of 0, with one unpaired electron and 82% of the atoms' spin on one N, it has 2 Al at 1.84 to 2.06 Å and 2 Ca at 2.51 Å, where O had 2 Al at 1.75 to 2.06 Å and 2 Ca at 2.43 Å. At a charge of +1, with two unpaired electrons and 75% of the atoms' spin on one N, it has 2 Al at 1.91 to 2.10 Å and 2 Ca at 2.64 Å, where O had 2 Al at 1.75 to 2.06 Å and 2 Ca at 2.43 Å.", "HSE06 often makes so wide a gap too narrow, by a few tenths of an eV or, in the widest, by over 2 eV, so levels may lie further from one edge or both than is given, and one just inside the true gap may be missed."], "on_the_method": {"known_error": "Only two deep acceptors' levels were checked, which were 0.06 and 0.13 eV deeper than measured."}}, "run_times": {"this_property": ["Our DFT code, r²SCAN single point (18 atoms, 45 k-points): 8 s on 4 vCPUs (AMD EPYC).", "Our DFT code, HSE06 single point (18 atoms, 32 k-points): 25 s on 16 vCPUs (AMD EPYC).", "Our DFT code, r²SCAN single point with band energies (18 atoms, 96 k-points, bands at 4 k-points): 15 s on 4 vCPUs (AMD EPYC).", "Our DFT code, r²SCAN DFPT Γ-point phonons, permittivity and Born charges with their ground state (18 atoms, 45 k-points, further k-points of its own for the field's response): 24 s on 16 vCPUs (AMD EPYC).", "pydefect, finite-size charge corrections, 13 runs: 2 to 3 s each on 4 vCPUs (AMD EPYC), summing to 32 s.", "Its runs, timed or not, include those on the perfect crystal, and the semilocal search for the defect's structures."]}}